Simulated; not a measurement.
{"formula": "MnNi", "space_group": "Pm-3m", "property": "dilute substitutional solute", "of": {"solute": "Cu"}, "method": {"name": "r²SCAN supercell, relaxed in a fixed cell and corrected for its strain", "program": "dft", "known_error": "In pure non-magnetic metals, plain r²SCAN missed 22 measured heats of solution by 0.13 eV on average and up to 0.5, 32 changes of volume by 0.6 Å³ and up to 3.8, with transition metals' the worst, and 18 bindings with a vacancy by 0.07 eV and up to 0.2, and all three heats at saturation were 0.3 to 0.7 eV too high; no compound was checked; no magnet was checked in this functional."}, "notes": ["One atom of Cu took the place of one of Ni or Mn in a ferromagnetic supercell of 64 atoms that repeats every 10.1 Å, and the atoms were relaxed in the fixed cell. Each of two unlike sites was calculated.", "The remaining notes are on the crystal's structure and ground state.", "r²SCAN can give a metal moments that are too large, or that the real one lacks, and can choose the wrong order.", "r²SCAN's large moments on Mn made several metals' volumes over 5% too large in our tests."], "structure": {"cell": {"a": 2.921}, "sites": [["Mn", "1a", 0, 0, 0], ["Ni", "1b", 0.5, 0.5, 0.5]], "relaxed_in": "r²SCAN", "starting_structure": "a calculated one from the Materials Project"}, "values": {"replaces": "Ni", "heat_of_solution_from_its_element_eV": 0.01, "chemical_potential_of_the_replaced_atom_for_that_heat_from_its_element_eV": -0.58, "replaces_at_saturation": "Mn", "heat_of_solution_at_saturation_eV": 0.14, "change_of_volume_Å3_per_solute_atom": 0.8}, "ground_state": {"method": "r²SCAN", "program": "dft", "energy_above_hull_meV_per_atom": 0, "magnetic_order": "ferromagnetic"}, "notes_on_the_results": {"notes": ["Its heat of solution on Ni is 0.01 eV, counted from fcc Cu (space group Fm-3m). That is for the growth of the host that favours the solute most, with a chemical potential, counted from the element at 0 K, of −0.58 eV for Ni, in equilibrium with solid Mn₃Ni₂ (structure by analogy). The heat would be 0.14 eV on Mn, in the growth that favours each. So those differences needn't be site preferences. The Cu prefers the site of Ni to that of Mn by 0.59 eV where the host is grown poorest in Ni, and the site of Mn to that of Ni by 0.34 eV where it is poorest in Mn. At saturation the heat on Mn is 0.14 eV, with chemical potentials, counted from the elements at 0 K, of 0.00 eV for Cu and −0.47 eV for Mn, in equilibrium with elemental Cu and solid MnNi₃ from the Materials Project. The higher the heat at saturation, the less dissolves.", "With the Cu on Ni, relaxing moves the nearest atoms: 8 Mn by under 0.01 Å; 6 Ni by 0.02 Å outwards. The Cu stays on the site, and as nearest neighbours has 8 Mn at 2.53 Å and 6 Ni at 2.94 Å. By the cell's stress and the host's bulk modulus, each atom of Cu would swell the crystal by 0.8 Å³, or 6% of a mean atom's volume. The Cu has next to no moment. It changes the crystal's net moment by −1.33 μB.", "On Mn the Cu would change the volume by −4.2 Å³, and has 8 Ni at 2.55 Å and 6 Mn at 2.88 Å.", "No site between the atoms was calculated. Each cell was relaxed again after the Cu had been pushed 0.3 Å off its place, so that no symmetry could hold it. That gained no more than 0.02 eV. A lower form may still have been missed. Zero-point motion and the entropy of vibrations are left out."]}, "run_times": {"this_property": ["Choice of a supercell: 3 s on 16 vCPUs (AMD EPYC).", "r²SCAN single point (2 atoms, 6,912 k-points, spin-polarised): 10 s on 4 vCPUs (AMD EPYC).", "r²SCAN single point, 2 runs (2 atoms, 6,912 k-points, spin-polarised): 9 s each on 4 vCPUs (AMD EPYC).", "r²SCAN single point, 6 runs (64 atoms, spin-polarised): from 24 s (3×3×3 k-mesh) to 2.3 min (6×6×6 k-mesh) on 16 vCPUs (AMD EPYC), summing to 5.5 min.", "r²SCAN relaxation in a fixed cell, 6 runs (64 atoms, 3×3×3 k-mesh, spin-polarised): from 27 s (3 steps) to 5.4 min (4 steps) on 16 vCPUs (AMD EPYC), summing to 12 min.", "Together these used 4.8 vCPU-hours.", "Its runs, timed or not, include those on the perfect crystal, but not any shared ones behind its elements' energies and its competing phases."]}}